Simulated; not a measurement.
{"formula": "Rb2K2P3", "space_group": "Cmcm", "property": "orbital make-up of the electronic states", "method": {"name": "r²SCAN+rVV10, with Löwdin's projections of the states", "program": "our DFT code", "known_error": "In our tests on 61 crystals, our DFT code and VASP agreed within 0.05 eV on a centre and 1 point on a share nine times in ten, but another choice of orbitals often changes a share by 10 to 60% of itself, and typically moves a centre by 0.1 eV, or by 0.3 for an early metal's d and 0.7 for a metal's p."}, "notes": ["Our DFT code projects the states on free atoms' orbitals, made orthogonal by Löwdin's method, and our own script averages over energy, so counts and shares are approximate.", "A shell's centre is the mean energy of the middle 80% of its filled states, over all its element's atoms, and its marks are the means around their 10% and 90% points. Its count includes its share of the bonds, so a formally empty shell has one too.", "Energies are from the valence-band top, and states are counted down to −17 eV. A shell may have gaps between its marks, so its centre is a mean and needn't be a level. Weight in a distant band can pull a mark far out, and the centre too.", "The shares of the highest filled and the lowest empty state are means over any states that are degenerate with them. Those within 0.3 eV can differ, since a flatter band nearby can outweigh that state.", "The rest of the states lies in shells that aren't named, such as most elements' outer s, or in no orbital, as between the atoms. Most metals' empty p shells aren't projected on, so their neighbours' counts and shares take in part of that weight.", "These states are calculated without spin–orbit coupling, which would split Rb 4p.", "The remaining notes are on the crystal's structure and ground state.", "r²SCAN+rVV10 can choose the wrong magnetic order, or give one to a crystal that really has none."], "caution": "The crystal's structure or ground state is in some doubt; see the notes after the results.", "structure": {"cell": {"a": 5.017, "b": 11.744, "c": 14.953}, "sites": [["Rb", "8f", 0, 0.3033, 0.1108], ["K", "4a", 0, 0, 0], ["K", "4c", 0, 0.0138, 0.25], ["P", "4c", 0, 0.7016, 0.25], ["P", "8f", 0, 0.3945, 0.6253]], "relaxed_in": "r²SCAN+rVV10", "starting_structure": "a calculated one, made by putting other elements into a structure from the Materials Project or the Crystallography Open Database and relaxing it with the learned potential PET-OMat"}, "values": {"filled_shells": {"Rb 4p": {"electrons_per_atom": 6.0, "centre_eV": -12.33, "lower_mark_eV": -12.6, "upper_mark_eV": -12.1}, "K 3p": {"electrons_per_atom": 6.0, "centre_eV": -15.26, "lower_mark_eV": -15.8, "upper_mark_eV": -14.8}, "P 3p": {"electrons_per_atom": 4.1, "centre_eV": -2.31, "lower_mark_eV": -6.3, "upper_mark_eV": -0.7}}, "shares_within_0.3_eV_of_the_valence_band_top_percent": {"P 3p": 84, "the rest": 16}, "shares_within_0.3_eV_of_the_conduction_band_bottom_percent": {"P 3p": 81, "the rest": 19}, "shares_of_the_highest_filled_state_percent": {"P 3p": 88, "the rest": 12}, "shares_of_the_lowest_empty_state_percent": {"P 3p": 72, "the rest": 28}}, "ground_state": {"method": "r²SCAN+rVV10", "program": "our DFT code", "energy_above_hull_meV_per_atom": 7, "magnetic_order": "antiferromagnetic"}, "notes_on_the_results": {"notes": ["The highest energy at which Rb 4p holds most of the states is −11.88 eV, and the next band begins 1.75 eV above that. The highest energy at which K 3p holds most of the states is −14.73 eV, and the next band begins 1.70 eV above that.", "The remaining notes are on the crystal's structure and ground state.", "In r²SCAN+rVV10, a gap as narrow as this crystal's is often half the real one, or less."]}, "run_times": {"this_property": ["Our DFT code, r²SCAN+rVV10 single point with density of states (28 atoms, 60 k-points, 216-point k-mesh for the density of states, spin-polarised): 3.8 min on 16 vCPUs (Intel Xeon)."]}}